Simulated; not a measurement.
{"formula": "TiNiSn", "space_group": "F-43m", "property": "a first look at the mean thermal expansion and, from orthorhombic up, each axis's", "method": {"name": "quasi-harmonic phonons in a learned potential, starting from the crystal as relaxed in r²SCAN", "program": "the learned potential PET-OMat", "settings": {"potential": "PET-OMat"}, "run_in": "PET-OMat", "by_quantity": ["bulk modulus: PET-OMat, Reuss's bound at 300 K, on a structure that the potential relaxed and DFT didn't", "Grüneisen parameter, linear thermal expansion: PET-OMat, quasi-harmonic to first order, on a structure that the potential relaxed and DFT didn't, at 300 K", "heat capacity: PET-OMat, quasi-harmonic to first order, at constant pressure, on a structure that the potential relaxed and DFT didn't, at 300 K", "mean linear thermal expansion: PET-OMat, quasi-harmonic to first order, on a structure that the potential relaxed and DFT didn't"], "in_general": "The potential, not DFT, relaxes the crystal, whose phonons are calculated with it pulled and pushed. Grüneisen's relation gives the expansion, at the volume of 0 K. A potential's phonons can change erratically with strain. Which axis expands most is often wrong. The potential gives the forces and stresses. Our own scripts relax the crystal and take its compliance and force constants by finite differences, phonopy interpolates those, and the scripts sum over the modes.", "caveats": ["This first-order formula was chosen here over the full quasi-harmonic one because it matched measured expansions better, and this crystal may have been among those compared."]}, "notes": ["Thermal expansion, quasi-harmonic to first order, in the learned potential PET-OMat, which learned PBE. The potential itself relaxed the crystal, to 17.52 Å³ per atom, and every value here is for that structure, which DFT didn't relax. The phonons are on a dense mesh, with the crystal pulled and pushed a little. It leaves out electrons, spins, defects, melting and other changes of phase, and any anharmonicity beyond the modes' shift with strain."], "structure": {"cell": {"a": 5.905}, "sites": [["Ti", "4a", 0, 0, 0], ["Ni", "4c", 0.25, 0.25, 0.25], ["Sn", "4b", 0.5, 0.5, 0.5]], "relaxed_in": "r²SCAN", "starting_structure": "a calculated one from the Materials Project"}, "values": {"mean_linear_thermal_expansion_at_300_K_by_a_learned_potential_in_10⁻⁶/K": 9.2, "mean_linear_thermal_expansion_from_300_to_1000_K_by_a_learned_potential_in_10⁻⁶/K": 9.7, "mean_Grüneisen_parameter_at_300_K_by_a_learned_potential": 1.48, "thermal_pressure_coefficient_at_300_K_by_a_learned_potential_in_MPa/K": 3.24, "Reuss_bulk_modulus_at_300_K_by_a_learned_potential_in_GPa": "115.5 (and 120.0 at 0 K without vibrations)", "heat_capacity_at_constant_pressure_at_300_K_by_a_learned_potential_in_J/(K·mol_of_atoms)": 23.4, "thermal_expansion_along_a_at_300_K_by_a_learned_potential_in_10⁻⁶/K": 9.2, "thermal_expansion_along_b_at_300_K_by_a_learned_potential_in_10⁻⁶/K": 9.2, "thermal_expansion_along_c_at_300_K_by_a_learned_potential_in_10⁻⁶/K": 9.2}, "notes_on_the_results": {"notes": ["At 300 K the mean linear coefficient is 9.2 × 10⁻⁶/K. The mean coefficient is 5.3 at 100 K, 8.3 at 200 K, 9.5 at 400 K, 9.6 at 500 K, 9.8 at 700 K, 9.9 at 1000 K and 9.9 at 1300 K, and averages 9.7 from 300 to 1000 K. The modes and the stiffness are kept as at 0 K, so a real crystal's coefficient usually rises further when hot.", "At 300 K the coefficient is the mean Grüneisen parameter, 1.48, times the heat capacity, 2.19 J/(K cm³), over three times the bulk modulus, 118.0 GPa by Reuss's bound, all at the volume that zero-point motion gives at 0 K. The first two multiply to the thermal pressure coefficient, by which the pressure rises at fixed volume: 3.24 MPa/K.", "The lowest third of the modes, at 108 cm⁻¹ on average and with 72% of their kinetic energy on Sn, have a Grüneisen parameter of 1.16, and add 2.5 × 10⁻⁶/K to the mean coefficient. For the middle third (207 cm⁻¹, 45% on Ni) those are 1.53 and 3.1, and for the highest (251 cm⁻¹, 48% on Ti) 1.80 and 3.5.", "Zero-point motion changes the static crystal's volume by +0.43%, and warming to 300 K by a further +0.54%. That takes the bulk modulus from the static crystal's 120.0 GPa to 115.5. The heat capacity at 300 K is 23.2 J/(K·mol of atoms) at constant volume, and 23.4 at constant pressure."]}, "run_times": {"this_calculation": ["The learned potential PET-OMat, relaxation (3 atoms): 9 s on 4 vCPUs (AMD EPYC).", "The learned potential PET-OMat, relaxation, and quasi-harmonic phonons in supercells (3-atom unit cell): 28 s on 4 vCPUs (AMD EPYC).", "Together these used 2.5 vCPU-minutes."]}}